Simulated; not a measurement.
{"formula": "In3PS3", "space_group": "Pmn2_1", "property": "Pockels effect", "method": {"name": "r²SCAN perturbation theory for χ⁽²⁾, the Raman tensors and the Born charges, and r²SCAN+rVV10 finite displacements for the vibrations at Γ, in a clamped cell at 0 K and at low optical frequency", "program": "The DFT code, with our own scripts for combining those by Veithen, Gonze and Ghosez's formula", "known_error": "In our tests on three crystals whose gaps in r²SCAN are under 1.5 eV, CdSe's r was 0.9 times the measured one, GaAs's 1.4 times, and CuCl's had the wrong sign."}, "notes": ["r is in Voigt's notation, with x, y and z along a, b and c. Symmetry gives the entries that aren't listed, and all change sign in the inverted crystal.", "Each largest value is over all polarisations of the light and directions of the field. The field's sense, which isn't given, is the one that makes r positive, and its parts' signs follow that.", "A field E changes the refractive index n by −n³rE/2.", "The remaining notes are on the crystal's structure and ground state.", "The gap in r²SCAN+rVV10 is typically 20 to 30% too narrow, by our tests."], "values": {"largest_r_pm_per_V": 7.96, "largest_n3r_pm_per_V": 127, "largest_n3r_over_the_permittivity_along_the_field_pm_per_V": 8.63, "of_the_largest_r": {"light_polarised": "at θ = 46° from z and φ = 0° from x", "field": "at θ = 78° from z and φ = 0° from x", "electrons_part_pm_per_V": 3.24, "ions_part_pm_per_V": 4.72, "clamped_permittivity_along_the_field": 15.7, "vibrations_that_give_most": [{"frequency_cm-1": 48, "part_pm_per_V": 5.15, "kinetic_energy": "92% on S"}]}, "of_the_largest_n3r_over_the_permittivity": {"light_polarised": "at θ = 50° from z and φ = 0° from x", "field": "at θ = 48° from z and φ = 0° from x", "refractive_index": 2.518, "r_pm_per_V": 6.94, "electrons_part_pm_per_V": 3.47, "ions_part_pm_per_V": 3.47, "clamped_permittivity_along_the_field": 12.8, "vibrations_that_give_most": [{"frequency_cm-1": 48, "part_pm_per_V": 3.86, "kinetic_energy": "92% on S"}]}, "r_pm_per_V": {"r51": -7.79, "r13": -2.87, "r23": 2.75, "r42": 2.56, "r33": -0.43}, "electrons_parts_pm_per_V": {"r51": -2.92, "r13": -2.83, "r23": 2.59, "r42": 2.62, "r33": -0.79}, "ions_parts_pm_per_V": {"r51": -4.87, "r13": -0.04, "r23": 0.15, "r42": -0.06, "r33": 0.36}, "refractive_indices_for_light_polarised": {"along a": 2.535, "along b": 2.509, "along c": 2.494}}, "structure": {"cell": {"a": 4.019, "b": 16.034, "c": 5.698}, "sites": [["In", "2a", 0, 0.066, 0], ["In", "2a", 0, 0.5662, 0.013], ["In", "2a", 0, 0.7998, 0.0094], ["P", "2a", 0, 0.9324, 0.764], ["S", "2a", 0, 0.2002, 0.7792], ["S", "2a", 0, 0.4331, 0.7818], ["S", "2a", 0, 0.6824, 0.7483]], "relaxed_in": "r²SCAN+rVV10", "starting_structure": "a calculated one, made by putting other elements into a structure from the Materials Project or the Crystallography Open Database and relaxing it with the learned potential PET-OMat"}, "ground_state": {"method": "r²SCAN+rVV10", "program": "dft", "energy_above_hull_meV_per_atom": 59, "magnetic_order": "none"}, "notes_on_the_results": {"notes": ["The electrons' response keeps r²SCAN's own gap, which is about 1.2 eV on its k-mesh, though a mesh can miss the band edges. The cell is clamped, as above its acoustic resonances, so the part that a piezoelectric strain adds is left out.", "An assumed error of 0.06 eV/Å² in the force constants could change the largest r by about 1.09 pm/V.", "The product n³r is largest for about the same light and field as r.", "An assumed error of 0.06 eV/Å² in the force constants could change the r in the largest n³r over the permittivity by about 0.83 pm/V."]}, "run_times": {"this_property": ["r²SCAN DFPT Raman tensors and χ⁽²⁾ with their ground state (14 atoms, 48 k-points, 288-point k-mesh for the density and further k-points of its own for the field's response): 15 min on 16 vCPUs (Intel Xeon).", "r²SCAN+rVV10 finite-difference Γ-point phonons with their ground state, 2 runs (14 atoms): 84 s (60 k-points) and 7.2 min (252 k-points) on 16 vCPUs (AMD EPYC).", "r²SCAN DFPT permittivity and Born charges with their ground state (14 atoms, 60 k-points, 324-point k-mesh for the density and further k-points of its own for the field's response): 98 s on 16 vCPUs (AMD EPYC).", "Together these used 6.8 vCPU-hours."]}}